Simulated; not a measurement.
{"formula": "Bi6VO8(PO4)2", "space_group": "C2", "property": "orbital make-up of the electronic states", "method": {"name": "r²SCAN+U (U = 1 eV on V), with Löwdin's projections of the states", "program": "our DFT code", "known_error": "In our tests on eleven compounds of Cr to Ni, VASP's U, which acts on other orbitals than our DFT code's, gave the d states 1 to 9 points more of the valence edge, in one made the lowest empty state another band's, and moved the d states' centre up by up to 0.4 eV and the anion's p down by up to 0.6 in the five where those were compared, while another choice of orbitals often changes a share by 10 to 60% of itself."}, "notes": ["Our DFT code projects the states on free atoms' orbitals, made orthogonal by Löwdin's method, and our own script averages over energy, so counts and shares are approximate.", "A shell's centre is the mean energy of the middle 80% of its filled states, over all its element's atoms, and its marks are the means around their 10% and 90% points. Its count includes its share of the bonds, so a formally empty shell has one too.", "What a shell has below the lowest energy that is counted, as in the 2s bands of N, O and F, is left out, so its count can be short.", "Energies are from the valence-band top, and states are counted down to −12 eV, or −17 for Bi 6s. A shell may have gaps between its marks, so its centre is a mean and needn't be a level. Weight in a distant band can pull a mark far out, and the centre too.", "The U lowers the filled states of the shell that it acts on and raises the empty ones, so these figures depend on its size.", "The shares of the highest filled and the lowest empty state are means over any states that are degenerate with them. Those within 0.3 eV can differ, since a flatter band nearby can outweigh that state.", "The rest of the states lies in shells that aren't named, such as most elements' outer s, or in no orbital, as between the atoms. Most metals' empty p shells aren't projected on, so their neighbours' counts and shares take in part of that weight.", "These states are calculated without spin–orbit coupling, which would split Bi 6p.", "The remaining notes are on the crystal's structure and ground state.", "r²SCAN+U can choose the wrong magnetic order, or give one to a crystal that really has none.", "A U can give moments to a compound with one d electron that really has none, as it does the metal SrVO₃, and VO₂, whose ions really pair."], "caution": "The crystal's structure or ground state is in some doubt; see the notes after the results.", "structure": {"cell": {"a": 15.121, "b": 5.393, "c": 11.253, "beta": 132.34}, "sites": [["Bi", "4c", 0.0102, 0, 0.3451], ["Bi", "4c", 0.1661, 0.4983, 0.6736], ["Bi", "4c", 0.1751, 0.5358, 0.0138], ["V", "2a", 0, 0.9753, 0], ["P", "4c", 0.1289, 0.4609, 0.2722], ["O", "2b", 0, 0.2413, 0.5], ["O", "2b", 0, 0.7492, 0.5], ["O", "4c", 0.0508, 0.6893, 0.1688], ["O", "4c", 0.0601, 0.2235, 0.167], ["O", "4c", 0.136, 0.4404, 0.4134], ["O", "4c", 0.1398, 0.9291, 0.0545], ["O", "4c", 0.1501, 0.2359, 0.8211], ["O", "4c", 0.1524, 0.7392, 0.8252], ["O", "4c", 0.2497, 0.4742, 0.3164]], "relaxed_in": "r²SCAN+U (U = 1 eV on V)", "starting_structure": "a guess, made by putting other elements into another crystal's structure, and relaxing or resizing it with learned potentials"}, "values": {"filled_shells": {"Bi 6s": {"electrons_per_atom": 1.8, "centre_eV": -8.55, "lower_mark_eV": -10.5, "upper_mark_eV": -1.5}, "Bi 6p": {"electrons_per_atom": 1.3, "centre_eV": -4.1, "lower_mark_eV": -6.0, "upper_mark_eV": -1.8}, "V 3d": {"electrons_per_atom": 3.0, "centre_eV": -3.06, "lower_mark_eV": -6.6, "upper_mark_eV": 0.0}, "P 3p": {"electrons_per_atom": 1.1, "centre_eV": -5.77, "lower_mark_eV": -6.9, "upper_mark_eV": -3.1}, "O 2p": {"electrons_per_atom": 5.0, "centre_eV": -3.3, "lower_mark_eV": -6.8, "upper_mark_eV": -1.3}}, "shares_within_0.3_eV_of_the_valence_band_top_percent": {"V 3d": 64, "O 2p": 32, "Bi 6s": 1, "P 3p": 1, "Bi 6p": 1, "the rest": 2}, "shares_within_0.3_eV_of_the_conduction_band_bottom_percent": {"V 3d": 68, "O 2p": 22, "Bi 6p": 7, "the rest": 3}, "shares_of_the_highest_filled_state_percent": {"V 3d": 61, "O 2p": 35, "Bi 6s": 1, "P 3p": 1, "the rest": 2}, "shares_of_the_lowest_empty_state_percent": {"V 3d": 68, "O 2p": 21, "Bi 6p": 8, "the rest": 3}}, "ground_state": {"method": "r²SCAN+U", "program": "our DFT code", "energy_above_hull_meV_per_atom": 0, "magnetic_order": "antiferromagnetic"}, "notes_on_the_results": {"notes": ["The remaining notes are on the crystal's structure and ground state.", "The electrons with a U may settle in several states, and this is the lowest that a search found in this cell."]}, "run_times": {"this_property": ["Our DFT code, r²SCAN+U single point with density of states (50 atoms, 36 k-points, 336-point k-mesh for the density of states, spin-polarised): 14 min on 16 vCPUs (AMD EPYC)."]}}